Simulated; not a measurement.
{"property": "capture of carriers at a defect's level", "host": "rock-salt MgO", "formula": "MgO", "space_group": "Fm-3m", "defect": "Mn on a site of Mg", "symbol": "Mn_Mg", "level": "(+2/+1)", "series": ["Capture at the levels of Mn_Mg in rock-salt MgO", "Capture at the (+2/+1) level of Mn_Mg in rock-salt MgO, alone and with a neighbouring defect", "Capture at the (+2/+1) level of defects on a site of Mg in rock-salt MgO", "Capture at the (+2/+1) level of Mn on a cation's site, in several hosts"], "method": "Every value is calculated by DFT, and not measured, in our plane-wave PAW DFT code. Each is under its method's name: the screened hybrid HSE06; DD-r²SCAN, which is r²SCAN with a share of 1/ε∞ = 0.333 of unscreened exact exchange; the middle-range hybrid HISS; or plain r²SCAN, whose gap is too narrow. The cell has 160 sites, on r²SCAN's lattice, with one mean-value k-point and smooth cutoffs centred on 510 eV (HSE06 and HISS) and 540 eV (DD-r²SCAN and r²SCAN). Each charge's start came from a search of many sites, shapes and spins in r²SCAN and HSE06. HSE06 relaxed those starts. To find two states that a downhill path joins, one charge's structure is then given the other charge and relaxed. Each method relaxed both states at those spins, and followed each along the line through the minima, with closed shells kept unpolarised. Lower electronic states were searched for at both minima's structures, and not at the other points. The points take a looser SCF tolerance than the default, which moved a test's energy by under 0.2 meV. Where the carrier leaves its orbital on the defect, the difference of the two curves is extended as a straight line. Levels have Kumagai and Oba's correction (Phys. Rev. B 89, 195205), and count from that method's own band edges. The ions beyond the cell are added, as a second vibration that a point charge displaces, to the relaxation energies, Huang–Rhys factors, light, barriers and cross-sections. Cross-sections follow Alkauskas, Yan and Van de Walle (Phys. Rev. B 90, 075202), on each method's anharmonic curves. All take HSE06's electron–phonon coupling with the bands within 26 meV of the edge, uncorrected for the cell's charge, and a point charge's Sommerfeld factor at HSE06's harmonic mean mass. That analysis is by our own code. There is no spin–orbit coupling, dispersion term, vibrational entropy or narrowing of the gap by vibrations.", "lab_check": {"result": "This kind missed most of the marks that were set before it was compared with measurements. Only its levels passed. The figures are HSE06's, mostly for Si, Ge and GaN, and no gate oxide or silicon nitride was checked.", "levels": "Passed in HSE06 and DD-r²SCAN, and missed in the other two. 55 of 57 were found, and missed by 0.13 eV on average (10% of the gap), and by up to 0.67. DD-r²SCAN's missed by 0.13, HISS's by 0.18 and r²SCAN's by 0.28. Differences within a host missed by 0.14 eV, which is 90% of their mean size, though those over 0.2 eV had the right sign in 93% of pairs. The only three in oxides (Ga₂O₃ and ZnO) were all about 0.4 eV too shallow (34 to 71% of their depth). HSE06's gaps of GaN and AlN are 8% too narrow, and the other hybrids' 5 to 16% too wide. Oxides' gaps may be further off.", "relaxation_energies": "Missed. 20 were too large by 0.17 eV on average (53% of the measured mean), as an offset and not a factor, and the other hybrids' were larger still. In GaN about 0.07 eV of that comes from how the measured ones are defined. Changes within a host were good to 28%, and those over 0.1 eV had the right sign in 96% of pairs. Ten phonon energies were 37% too low, largely as they leave out the ions beyond the cell.", "light": "Missed. All 16 energies were too low, by 0.45 eV on average (17%; DD-r²SCAN's missed by 12% and HISS's by 11%) and by up to 1.3 in ZnO, though changes over 0.2 eV within a host all had the right sign. Ten widths in GaN were within 11% on average, but their order was unreliable.", "cross_sections": "Missed badly. 30 of 44 got a value. The 16 that release under three times their relaxation energy were off by a median factor of 10, and by up to 10⁵. The other 14 were off by a median factor of about 6,000, and by up to 10¹⁰ or more, nearly all too low, as were all 7 at attractive centres.", "barriers": "Missed. The cross-sections' own had a value for only 11, which missed by 0.02 eV on average, or as much as their size. Of the 16 classical barriers on the curves, 8 were under 0.1 eV, and the rest were 0.12 to 2.3 eV. So a high barrier or a small cross-section here doesn't show that the real capture is slow."}, "known_error": "A random sample, of 69 levels of 25 defects, was repeated in HSE06 in a cell about twice as large, at one k-point. In gaps over 2 eV the levels moved by 0.3% of the gap on average, the relaxation energies by 1.5% of their mean and the barriers by 5% of theirs. In narrower gaps those were 1.3%, 7% and 27%, the last mostly in a few cases. Cross-sections typically moved under twofold, but at worst by over 10⁵ (in Ge). By the later, fuller set of those repeats, about one in nine distances between the minima, and one in seven Huang–Rhys factors, moved by 10% or more. Searching 26 crossings in all coordinates changed their barriers by about 20% of their mean, and lowered 5 by over 0.1 eV. In a small cell, VASP's HSE06 repeated 172 sums of the two relaxation energies to 0.3% of their mean in the wider gaps, and to 0.5% in the narrower. In one more it ended in another electronic state, and was 55% higher. A barrier that rests on an extended curve is rough. Searching 47 defects again, with three times the random moves, found a state that was over 0.1 eV lower at 5 of their 154 stable charges (3%), all in oxides.", "definitions": "Q is the mass-weighted distance along the straight line from the higher charge's minimum (x = 0) to the lower's (x = 1). A charge's relaxation energy is its energy at the other's structure above its own minimum. Its phonon energy is from the cell's curvature along Q about that minimum, and its Huang–Rhys factor counts the phonons in its relaxation. A barrier on the curves is the least classical energy at which the two states meet, with the carrier at its band's edge. Tunnelling or a crossing off the line can make a real activation energy far lower, and a repulsive centre's field adds to it. Marcus's is (released − λ)²/4λ, for the mean relaxation energy λ, where the two are within twofold. A capture is inverted if it releases more than the final charge's relaxation energy. Light's energies are vertical ones, between the level and that band's edge. They're given where they lie in the gap and both charges keep the carrier on the defect, and don't show that it glows. A width is at half height, for a Gaussian. It takes one vibration along the line for all those in the cell, and so is narrower than they would give wherever soft and stiff ones both take part. A cross-section is for direct capture by many phonons alone, into one final structure, and is the coefficient over √(3kT/m), with the density-of-states mass. It leaves out capture through excited or hydrogen-like states, other vibrations, Auger capture and light, so a real one can be far larger. The carrier is taken to be in its band, though many oxides trap holes by themselves. A host's atom between the sites, with an empty site beside it, has sometimes just swung aside by about 1 Å, with its bonds whole. A small v is a vacancy.", "notes_with_values_in_HSE06_unless_they_name_another_method": ["Some of these results are doubtful; see the notes after them."], "band_gap_eV": {"HSE06": 6.54, "DD-r²SCAN": 8.62, "HISS": 7.81, "r²SCAN": 5.69}, "level_above_valence_band_eV": {"HSE06": 1.64, "DD-r²SCAN": 2.24, "HISS": 1.85, "r²SCAN": 1.41}, "distance_between_the_minima_u½Å": {"HSE06": 1.64, "DD-r²SCAN": 1.68, "HISS": 1.68, "r²SCAN": 1.57}, "longest_move_of_an_atom_Å": {"HSE06": 0.24, "DD-r²SCAN": 0.24, "HISS": 0.24, "r²SCAN": 0.23}, "part_of_each_relaxation_energy_from_ions_beyond_the_cell_eV": 0.42, "states": [{"charge": 2, "net_spin_μB": 3, "structure_in_HSE06": "One Mn lies on a 6-fold site of Mg, with 6 O at 1.93 Å.", "relaxation_energy_eV": {"HSE06": 1.49, "DD-r²SCAN": 1.58, "HISS": 1.61, "r²SCAN": 1.4}, "phonon_energy_meV": {"HSE06": 63, "DD-r²SCAN": 65, "HISS": 65, "r²SCAN": 63}, "Huang_Rhys_factor": {"HSE06": 22.0, "DD-r²SCAN": 23.0, "HISS": 23.0, "r²SCAN": 20.0}}, {"charge": 1, "net_spin_μB": 4, "structure_in_HSE06": "One Mn lies on a 6-fold site of Mg, with 6 O at 1.98 to 2.16 Å.", "relaxation_energy_eV": {"HSE06": 1.69, "DD-r²SCAN": 1.8, "HISS": 1.83, "r²SCAN": 1.57}, "phonon_energy_meV": {"HSE06": 62, "DD-r²SCAN": 63, "HISS": 63, "r²SCAN": 62}, "Huang_Rhys_factor": {"HSE06": 25.0, "DD-r²SCAN": 27.0, "HISS": 27.0, "r²SCAN": 23.0}}], "electron_capture": {"reaction": "Mn_Mg(+2) + e⁻ → Mn_Mg(+1)", "centre": "attractive", "energy_released_eV": {"HSE06": 4.9, "DD-r²SCAN": 6.38, "HISS": 5.96, "r²SCAN": 4.28}, "barrier_rests_on_an_extended_curve_in": "HSE06, DD-r²SCAN, HISS and r²SCAN", "barrier_on_the_curves_eV": {"DD-r²SCAN": "over 2.5", "HISS": "over 2.5"}, "Marcus's_barrier_eV": {"HSE06": 1.72, "DD-r²SCAN": "over 2.5", "HISS": "over 2.5", "r²SCAN": 1.32}, "emitted_light_eV": {"HSE06": 3.21, "DD-r²SCAN": 4.58, "HISS": 4.13, "r²SCAN": 2.71}, "its_width_at_0_K_eV": {"DD-r²SCAN": 0.81, "HISS": 0.87}, "absorbed_light_that_frees_the_carrier_eV": {"HSE06": 6.4, "DD-r²SCAN": 7.96, "HISS": 7.56, "r²SCAN": 5.68}, "doubts_on_the_cross_section": "An attractive centre often captures much faster through its hydrogen-like states.", "direct_multiphonon_cross_section_at_300_K_cm²": {"HSE06": "under 1e-24", "DD-r²SCAN": "under 1e-24", "HISS": "under 1e-24", "r²SCAN": 1.9e-22}, "in_HSE06": {"coupling_eV_per_u½Å": 0.07, "coupling_taken_at": "Mn_Mg(+1)", "Sommerfeld_factor_at_300_K": 20.0}}, "hole_capture": {"reaction": "Mn_Mg(+1) + h⁺ → Mn_Mg(+2)", "centre": "repulsive", "energy_released_eV": {"HSE06": 1.64, "DD-r²SCAN": 2.24, "HISS": 1.85, "r²SCAN": 1.41}, "barrier_on_the_curves_eV": {"HSE06": 0.0, "DD-r²SCAN": 0.09, "HISS": 0.01, "r²SCAN": 0.0}, "Marcus's_barrier_eV": {"HSE06": 0.0, "DD-r²SCAN": 0.04, "HISS": 0.0, "r²SCAN": 0.0}, "emitted_light_eV": {"HSE06": 0.14, "DD-r²SCAN": 0.66, "HISS": 0.25}, "absorbed_light_that_frees_the_carrier_eV": {"HSE06": 3.33, "DD-r²SCAN": 4.04, "HISS": 3.68, "r²SCAN": 2.98}, "doubts_on_the_cross_section": "The coupling along the line is very weak, as it is where symmetry forbids it, so other vibrations, or a band just past the edge, may carry the capture. The coupling was taken at a minimum beyond the stretch over which the curves follow one orbital, so it may be another orbital's. The coupling is that of one of several orbitals of nearly the same energy, so the carrier's own may differ.", "direct_multiphonon_cross_section_at_300_K_cm²": {"HSE06": 1.5e-22, "DD-r²SCAN": 2.9e-23, "HISS": 1.3e-22, "r²SCAN": 1.5e-22}, "its_range_among_the_hybrids_in_decades": 0.7, "in_HSE06": {"coupling_eV_per_u½Å": 0.0001, "coupling_taken_at": "Mn_Mg(+2)", "Sommerfeld_factor_at_300_K": 0.0013, "coefficient_at_300_K_cm³_per_s": 1.1e-15, "cross_section_cm²": {"150 K": 2e-23, "450 K": 3.4e-22}, "its_activation_energy_near_300_K_eV": 0.06}}, "agreement_between_methods": {"the_level_lies": {"in the gap's lower half": "HSE06, DD-r²SCAN, HISS and r²SCAN"}, "the_lower_barrier_on_the_curves_is": {"the hole's": "HSE06, DD-r²SCAN, HISS and r²SCAN"}, "the_electron's_capture_is": {"inverted": "HSE06, DD-r²SCAN, HISS and r²SCAN"}, "the_hole's_capture_is": {"inverted": "HSE06, DD-r²SCAN, HISS and r²SCAN"}, "range_of_λ_among_the_hybrids_as_percent_of_its_mean": 8}, "atoms_in_HSE06": {"orbital_that_takes_the_carrier": "By Löwdin's projections at x = 0.5 and one k-point, which can make like atoms differ, it has 48% on Mn1 (mostly d), 16% on O2 (mostly p) and 16% on O3 (mostly p), and 0% on the half of the atoms that is furthest from the defect.", "bonds_and_near_distances_that_change_most_Å_from_+2_to_+1": ["O2–Mg2 2.345 → 2.076", "Mg1–O3 2.344 → 2.076", "O2–Mn1 1.929 → 2.165", "O3–Mn1 1.929 → 2.165", "Mg3–O1 2.345 → 2.258", "Mg4–O4 2.346 → 2.259"], "columns": "atom | place at x = 0, in Å from the defect's middle | move to x = 1, in Å | moments at x = 0 and 1, in μB | Bader charges likewise", "nearest_atoms": ["Mn1 | 0.00 0.00 0.00 | 0.00 0.00 0.00 | 2.87 3.63 | 2.02 1.82", "O1 | 0.00 0.00 -1.93 | 0.00 0.00 -0.05 | 0.01 0.03 | -1.52 -1.59", "O2 | 1.93 0.00 0.00 | 0.24 0.00 0.00 | 0.01 0.08 | -1.52 -1.67", "O3 | -1.93 0.00 0.00 | -0.24 0.00 0.00 | 0.01 0.08 | -1.52 -1.68", "O4 | 0.00 1.93 0.00 | 0.00 0.05 0.00 | 0.01 0.03 | -1.52 -1.59", "O5 | 0.00 0.00 1.93 | 0.00 0.00 0.05 | 0.01 0.03 | -1.52 -1.59", "O6 | 0.00 -1.93 0.00 | 0.00 -0.04 0.00 | 0.01 0.03 | -1.52 -1.59", "Mg1 | -4.27 0.00 0.00 | 0.03 0.00 0.00 | 0.00 0.01 | 1.74 1.74", "Mg2 | 4.27 0.00 0.00 | -0.03 0.00 0.00 | 0.00 0.01 | 1.74 1.74", "Mg3 | 0.00 0.00 -4.27 | 0.00 0.00 0.04 | 0.00 0.00 | 1.74 1.74", "Mg4 | 0.00 4.28 0.00 | 0.00 -0.04 0.00 | 0.00 0.00 | 1.74 1.74"]}, "curves_in_HSE06": {"columns": "x | Q in u½Å | the cell's energy in eV above its own minimum, of Mn_Mg(+2) | of Mn_Mg(+1). Brackets mark a point that the curve leaves out, as one charge's electrons are changing their state there or before it, and a dash one that wasn't obtained.", "points": ["-1.21 | -1.98 | 2.645 | –", "-0.93 | -1.53 | 1.437 | –", "-0.65 | -1.06 | 0.632 | –", "-0.34 | -0.56 | 0.165 | (1.993)", "0.00 | 0.00 | 0.000 | (1.270)", "0.25 | 0.41 | 0.076 | 0.705", "0.50 | 0.82 | 0.290 | 0.310", "0.75 | 1.23 | 0.626 | 0.077", "1.00 | 1.64 | 1.075 | 0.000", "1.34 | 2.19 | 1.846 | 0.142", "1.69 | 2.77 | (2.682) | 0.615", "2.02 | 3.32 | – | 1.429", "2.35 | 3.85 | – | 2.645"]}, "host_crystal": {"primitive_cell_Å": ["2.1019 -2.1019 0.0000", "-2.1019 0.0000 -2.1019", "2.1019 2.1019 0.0000"], "supercell_matrix": [[1, 4, 5], [-1, -2, 3], [3, -2, -1]], "nearest_image_Å": 12.6, "means_over_directions_in_r²SCAN": {"optical_permittivity": 3.01, "static_permittivity": 9.8, "mean_longitudinal_optical_phonon_meV": 89}, "masses_of_one_band_and_valley_in_HSE06": {"electron": {"density_of_states": 0.36, "harmonic_mean": 0.36}, "hole": {"density_of_states": 2.3, "harmonic_mean": 0.86}}}, "notes_on_the_results": {"notes_with_values_in_HSE06_unless_they_name_another_method": ["In HSE06 and r²SCAN the carrier changes its orbital on the defect between the minima. The curves keep to one orbital, so barriers beyond that change are less sure."]}, "run_times": ["HSE06 relaxation and search for lower electronic states in our DFT code, 3 runs (160 atoms): 23 to 46 s each on one H100.", "HSE06 in our DFT code: both charges' relaxations, the points of both curves, and the searches for lower electronic states (160 atoms): 232 s on one H100.", "HSE06 relaxation of the perfect supercell, and band edges in the primitive cell, in our DFT code (160 atoms): 14 s on one H200.", "HSE06 electron–phonon couplings with the band edges in our DFT code (160 atoms): 139 s on one H100.", "DD-r²SCAN in our DFT code: both charges' relaxations, the points of both curves, and the searches for lower electronic states (160 atoms): 390 s on one H100.", "DD-r²SCAN relaxation of the perfect supercell, and band edges in the primitive cell, in our DFT code (160 atoms): 20 s on one H200.", "HISS in our DFT code: both charges' relaxations, the points of both curves, and the searches for lower electronic states (160 atoms): 298 s on one H100.", "HISS relaxation of the perfect supercell, and band edges in the primitive cell, in our DFT code (160 atoms): 35 s on one H200.", "r²SCAN in our DFT code: both charges' relaxations, the points of both curves, and the searches for lower electronic states (160 atoms): 990 s on 32 vCPUs (Intel Xeon 6975P-C).", "r²SCAN relaxation of the perfect supercell, and band edges in the primitive cell, in our DFT code (160 atoms): 13 s on 32 vCPUs (AMD EPYC)."]}